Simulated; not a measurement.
{"series": "Core levels after a step on bare Rh(111): MF₆ dissociates at its bond to F", "what_changes": "the central atom M", "about": "These values are gathered from the members' own records, and the series may have further members that aren't given here. A pair of members is compared in the methods that have both. The methods disagree on it if two put it in opposite orders, each by more than any stated margin, and it's otherwise too close to tell if one is within that margin. Signs are counted likewise. A percentage is null where the mean size is within the margin. Agreement between methods doesn't show that they're right.", "quantities": [{"quantity": "F 1s binding energy from the Fermi level, in eV", "methods_and_checks": ["Plane-wave PAW DFT in VASP 6.6.1, as the difference of total energies with and without a core hole, corrected on a surface for the hole's periodic images. Each functional takes the same structure, which r²SCAN+rVV10 in our DFT code relaxed, mostly from a learned potential's proposal. Each element's binding energies are tied to one measured line, so the functionals' agreement on their size shows little, and it's their changes between members that test them. The runs have a frozen core, and on our test molecules r²SCAN's 2p shifts of Al, Si, P and S were on average 6 to 7% larger than all-electron PySCF's, by up to 0.6 eV, and some metals' were off by as large a share or more. A small shift whose initial- and final-state parts nearly cancel can be off by a larger one. A member with unlike atoms of an element gives the sort that its note names. Unless the quantity names an element, that atom can be of another element from one member to the next, as the one that binds comes first. Outside metals each face has its own zero, its vacuum level, so a change of binding energy between faces includes that of their potentials, and spectra wouldn't show it as it stands. Members can differ in their site and coverage, and their own records have the known errors."], "members": [{"member": "Mo", "note": "1s of F, bonded to 3 Rh of the surface; its sort is unchecked against measurements", "r²SCAN": 682.66, "RPBE": 682.71, "PBEsol": 682.83}, {"member": "W", "note": "1s of F, bonded to 3 Rh of the surface; its sort is unchecked against measurements", "r²SCAN": 682.61, "RPBE": 682.65, "PBEsol": 682.78}], "agreement": {"margin": 0.1, "all methods": {"on_each_member's_sign": {"agree": 2, "disagree": 0}, "on_each_pair's_order": {"agree": 0, "disagree": 0, "too_close_to_tell": 1}}, "RPBE against r²SCAN": {"on_each_member's_sign": {"agree": 2, "disagree": 0}, "on_each_pair's_order": {"agree": 0, "disagree": 0, "too_close_to_tell": 1}, "mean_difference": 0.045, "mean_absolute_difference_as_percent_of_the_mean_size": 0.0, "mean_absolute_difference_in_changes_between_members_as_percent_of_their_mean_size": null}, "PBEsol against r²SCAN": {"on_each_member's_sign": {"agree": 2, "disagree": 0}, "on_each_pair's_order": {"agree": 0, "disagree": 0, "too_close_to_tell": 1}, "mean_difference": 0.17, "mean_absolute_difference_as_percent_of_the_mean_size": 0.0, "mean_absolute_difference_in_changes_between_members_as_percent_of_their_mean_size": null}}}, {"quantity": "shift from the substrate's own line, of a surface atom that the species has changed, in eV", "methods_and_checks": ["Plane-wave PAW DFT in VASP 6.6.1, as the difference of total energies with and without a core hole, corrected on a surface for the hole's periodic images. Each functional takes the same structure, which r²SCAN+rVV10 in our DFT code relaxed, mostly from a learned potential's proposal. Each element's binding energies are tied to one measured line, so the functionals' agreement on their size shows little, and it's their changes between members that test them. The runs have a frozen core, and on our test molecules r²SCAN's 2p shifts of Al, Si, P and S were on average 6 to 7% larger than all-electron PySCF's, by up to 0.6 eV, and some metals' were off by as large a share or more. A small shift whose initial- and final-state parts nearly cancel can be off by a larger one. A member with unlike atoms of an element gives the sort that its note names. Unless the quantity names an element, that atom can be of another element from one member to the next, as the one that binds comes first. Outside metals each face has its own zero, its vacuum level, so a change of binding energy between faces includes that of their potentials, and spectra wouldn't show it as it stands. Members can differ in their site and coverage, and their own records have the known errors."], "members": [{"member": "Mo", "note": "3d5/2 of surface Rh bonded to 9 Rh, and to F of the species; its sort is unchecked against measurements", "r²SCAN": -0.35, "RPBE": -0.37, "PBEsol": -0.35}, {"member": "W", "note": "3d5/2 of surface Rh bonded to 9 Rh, and to F of the species; its sort is unchecked against measurements", "r²SCAN": -0.35, "RPBE": -0.38, "PBEsol": -0.36}], "agreement": {"margin": 0.1, "all methods": {"on_each_member's_sign": {"agree": 2, "disagree": 0}, "on_each_pair's_order": {"agree": 0, "disagree": 0, "too_close_to_tell": 1}}, "RPBE against r²SCAN": {"on_each_member's_sign": {"agree": 2, "disagree": 0}, "on_each_pair's_order": {"agree": 0, "disagree": 0, "too_close_to_tell": 1}, "mean_difference": -0.025, "mean_absolute_difference_as_percent_of_the_mean_size": 7.1, "mean_absolute_difference_in_changes_between_members_as_percent_of_their_mean_size": null}, "PBEsol against r²SCAN": {"on_each_member's_sign": {"agree": 2, "disagree": 0}, "on_each_pair's_order": {"agree": 0, "disagree": 0, "too_close_to_tell": 1}, "mean_difference": -0.005, "mean_absolute_difference_as_percent_of_the_mean_size": 1.4, "mean_absolute_difference_in_changes_between_members_as_percent_of_their_mean_size": null}}}]}